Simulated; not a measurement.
{"material": "amorphous La₆₁Hf₃₉ oxide", "nominal_atomic_percent": {"Hf": 14.47, "La": 22.63, "O": 62.89}, "how_its_cells_were_made": "The learned potential PET-MAD-S 1.6 cooled 6 melts of about 97 atoms (starting temperature 4300 to 4500 K) at 94 to 300 K/ps, with its pressure corrected to DFT's, to 45% of their starting temperature, and then to 300 K in a few ps. VASP, in r²SCAN+rVV10 without spin, then relaxed each glass's atoms and volume at 0 K. Springs kept the hot anions from pairing. So fast a quench leaves more disorder than a real glass has, and the composition may really crystallise or unmix.", "cell": "Number 5 of 6. One cell's values scatter about the glass's.", "atoms_in_the_cell": {"Hf": 14, "La": 22, "O": 61}, "structure": {"method": "A learned potential's quench, last relaxed in r²SCAN+rVV10 by our DFT code.", "cubic_cell_side_angstrom": 11.361, "positions_angstrom": {"Hf": [[4.94, 6.06, 9.59], [3.33, 2.33, 3.22], [8.88, 3.94, 2.99], [7.65, 8.44, 10.2], [4.13, 3.93, 0.58], [0.32, 3.57, 1.08], [9.82, 10.89, 6.31], [6.82, 10.2, 6.36], [8.6, 0.39, 9.59], [6.96, 6.55, 1.57], [11.24, 9.65, 9.57], [9.32, 9.09, 3.68], [6.86, 0.8, 3.71], [6.01, 0.89, 11.16]], "La": [[3.67, 0.47, 5.96], [2.42, 4.62, 6.76], [5.76, 4.14, 4.42], [8.41, 2.65, 6.87], [10.2, 5.63, 5.33], [4.37, 9.69, 9.36], [0.48, 2.0, 8.7], [3.57, 7.61, 1.09], [9.96, 0.11, 1.25], [2.37, 0.39, 0.02], [6.95, 6.32, 7.22], [1.9, 5.39, 3.38], [1.35, 9.77, 3.19], [5.81, 9.66, 2.11], [1.58, 5.68, 10.09], [7.98, 3.61, 10.66], [4.98, 2.73, 8.55], [0.96, 8.3, 6.27], [10.0, 6.03, 9.01], [4.36, 8.12, 4.91], [0.11, 2.03, 4.42], [10.49, 7.08, 1.24]], "O": [[10.74, 0.23, 10.11], [10.71, 5.09, 2.67], [9.59, 3.28, 4.82], [8.94, 4.99, 7.21], [8.14, 1.22, 0.07], [2.16, 4.83, 0.83], [3.35, 7.29, 10.07], [10.86, 7.85, 4.43], [0.89, 0.02, 1.7], [2.52, 6.72, 5.25], [8.61, 9.33, 5.57], [5.23, 5.73, 0.35], [3.33, 3.69, 4.82], [0.71, 4.32, 5.21], [3.68, 4.37, 9.91], [2.82, 2.15, 7.47], [10.53, 9.33, 2.05], [0.81, 4.2, 8.55], [2.77, 9.66, 5.78], [8.34, 7.69, 2.61], [9.43, 2.31, 9.05], [7.94, 0.61, 5.46], [1.47, 7.46, 1.99], [2.27, 0.86, 4.13], [8.48, 6.86, 11.19], [0.01, 7.75, 10.27], [6.94, 1.68, 9.2], [5.48, 7.03, 2.9], [3.6, 2.04, 1.23], [5.81, 10.47, 4.6], [7.85, 4.72, 1.42], [1.78, 10.2, 9.58], [0.97, 2.38, 11.05], [8.18, 10.71, 2.9], [10.96, 9.81, 7.6], [4.23, 4.23, 2.55], [7.35, 2.66, 3.32], [5.03, 1.69, 4.21], [6.14, 8.34, 6.37], [9.23, 9.76, 10.45], [1.45, 3.1, 2.75], [6.72, 10.48, 10.29], [6.67, 4.94, 9.24], [6.38, 8.17, 0.5], [4.02, 9.85, 0.31], [4.35, 0.78, 10.02], [5.98, 0.52, 1.79], [8.31, 10.93, 7.77], [7.91, 5.28, 4.21], [5.29, 10.94, 7.42], [0.22, 6.53, 7.36], [6.22, 3.43, 6.57], [10.75, 10.73, 4.52], [5.93, 7.8, 9.19], [4.53, 5.76, 7.61], [3.63, 9.16, 2.96], [10.65, 1.32, 6.63], [5.78, 2.94, 11.21], [10.81, 4.92, 11.18], [10.16, 2.49, 2.0], [8.47, 7.62, 8.51]]}}, "density": {"method": "The volume that VASP's r²SCAN+rVV10 gave after the learned potential's quench.", "known_error": "It was 4% from the measured density (root mean square) in 45 oxide glasses and dense films.", "g_per_cm3": 7.4}, "thermal_conductivity": {"method": "Calculated by the harmonic theory of Allen and Feldman, in r²SCAN+rVV10 without spin, by our plane-wave PAW DFT code. That relaxed the cell's atoms again at its volume, to 0.003 eV/Å, and found its force constants by perturbation theory, at 500 eV and Γ. They were interpolated to 4×4×4 wavevectors, with the long-ranged forces of the Born charges. A mode's diffusivity sums its couplings to the others by the heat flux, and we gave that sum's delta function a Gaussian's standard deviation of 0.92 meV, which is four spacings of the lower half of the modes. The modes have Bose–Einstein statistics, and the structure is frozen at every temperature. Anharmonicity, the long free paths of sound waves, any electrons' heat and a film's interfaces are left out.", "known_error": "It usually reads low, and it failed its check on films. For about 55 bulk oxide glasses at room temperature, it gave a median 0.8 of the measured value, and 0.65 to 1.1 for eight in ten. About a quarter of those were measured as diffusivities, which we multiplied by our own heat capacities. For 19 oxide and nitride films the median was 0.8 too, but that range was 0.5 to 1.6, and it predicted the changes between one laboratory's films no better than assuming none. In–Zn and In–Ga–Zn oxides read 0.45 to 0.75, and no oxide of Hf or Zr could be checked. Other temperatures are nearly unchecked, and the cold values can be much lower still, as Si₃N₄'s was at 100 K.", "at_300_k_w_per_m_k": 0.746, "along_x_y_and_z_at_300_k_w_per_m_k": [0.755, 0.705, 0.779], "by_temperature_w_per_m_k": {"100 K": 0.418, "150 K": 0.552, "200 K": 0.644, "250 K": 0.705, "300 K": 0.746, "400 K": 0.795, "500 K": 0.821, "600 K": 0.836}}, "dielectric_response": {"method": "Perturbation theory in r²SCAN+rVV10 by our DFT code, on a shifted 2×2×2 mesh, with the ions' part from the harmonic modes at Γ. One soft mode can dominate that part in a cell.", "known_error": "These weren't themselves checked against measurements. In 356 oxide cells both constants were a median 2% above those of a method in VASP, whose static constant erred by about 25% against measured oxides. That one was 1.6 to 1.8 times too high for five of nine films with much La or Zr, and only 0.4 to 0.6 of the four highest measured constants, those of Nb₂O₅, SrTa₂O₆, LaLuO₃ and a bismuth borate.", "electronic_dielectric_constant": 4.32, "static_dielectric_constant": 23.9, "mean_born_charges_e": {"Hf": 4.88, "La": 4.16, "O": -2.62}}, "notes_on_the_results": {"remarks": ["2 of the 6 melts showed Bragg peaks at first, and ended amorphous only when cooled again, faster."]}, "run_times": ["r²SCAN+rVV10 relaxation, perturbation theory with a field and Allen–Feldman sums in our DFT code (97 atoms): 785 s on 16 vCPUs (AMD EPYC)."]}